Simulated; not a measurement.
{"formula": "CaAg2ZnIn", "space_group": "Imm2", "property": "optical response and colour of a metal", "method": {"name": "r²SCAN", "program": "dft", "known_error": "In our tests on 21 metals, its reflectance near 633 nm missed the measured one by 4 percentage points in the median, but by 19 to 28 in copper, TiN and AuAl₂, and in an earlier test by 38 in VN."}, "notes": ["The spectrum is that of independent particles, without local fields or spin–orbit coupling. The free electrons' damping isn't calculated, but taken as 0.1 eV. The transitions between bands are smeared by 0.1 eV, and their lifetimes, which would smooth peaks and dips, are left out.", "A reflectance is a flat surface's at normal incidence, and the colour is that of its mirror reflection in daylight. They and ε are means over polarisations. The film is free-standing and has that mean ε, and the sunlight is AM1.5G. The sphere is far smaller than the wavelength, and a value for a range is a mean over photon energy. The dip is the lowest clear local minimum from 390 to 750 nm, and its place is only rough.", "r²SCAN puts the filled d bands of Ag too high, so any transitions from them begin too low, in a true metal by some tenths of an eV.", "The lowest plasmon is taken as the first energy at which ε₁ rises through zero with an ε₂ under 2, or under 5 if that zero is sharp. The strongest peak of energy loss can lie far higher. Over 8 eV ε₁ often grazes zero, so the plasmon can be many eV wide, and another zero could have counted. Its energy hasn't been tested against measurement."], "values": {"unscreened_plasma_energy_of_free_electrons_eV": 6.2, "least_unscreened_plasma_energy_over_polarisations_eV": 6.13, "polarisation_of_plasmon_and_onset": "none, as they are those of the mean ε", "lowest_plasmon_eV": 10.06, "interband_onset_eV": null, "reflectance_percent": {"450 nm": 62, "550 nm": 78, "633 nm": 77, "650 nm": 75}, "permittivity_at_633_nm": {"ε1": -18, "ε2": 14}, "dip_in_reflectance": {"wavelength_nm": 690, "reflectance_percent": 73}, "interband_ε2": {"0.5 eV": 62, "0.75 eV": 46, "1 eV": 25, "1.25 eV": 17, "1.5 eV": 25, "2 eV": 12, "3 eV": 5.5, "5 eV": 4.1}, "plasmonic_quality_−ε1/ε2_at_633_nm": 1.3, "colour_CIELAB": {"L*": 90, "a*": -5, "b*": 11, "C*": 12}, "sunlight_absorbed_by_an_opaque_piece_percent": 25, "daylight_through_a_10_nm_film_percent": 35, "width_of_hyperbolic_range_eV": 0.0, "absorption_of_a_small_sphere_in_water_um2_per_um3": {"400 to 700 nm": 28, "700 to 1350 nm": 3.8}, "mean_interband_ε2_from_800_to_2500_nm": 32}, "structure": {"cell": {"a": 3.972, "b": 4.486, "c": 12.224}, "sites": [["Ca", "2a", 0, 0, 0], ["Ag", "2a", 0, 0, 0.392], ["Ag", "2b", 0, 0.5, 0.7197], ["Zn", "2a", 0, 0, 0.5991], ["In", "2b", 0, 0.5, 0.2538]], "relaxed_in": "r²SCAN", "starting_structure": "a calculated one from the Alexandria database"}, "ground_state": {"method": "r²SCAN", "program": "dft", "energy_above_hull_meV_per_atom": 68, "magnetic_order": "none"}, "notes_on_the_results": {"notes": ["The free electrons' plasma energy is 6.20 eV (6.1 along a, 6.3 along b and 6.1 along c). With the transitions between bands, the lowest plasmon lies at 10.06 eV, where the mean ε₁ rises through zero and ε₂, with the free electrons' part, is 0.93.", "Up to 8 eV, the mean ε₂ of the transitions between bands has local peaks of 25 at 1.4 eV and 6.4 at 3.3 eV. It is already over 1 at 0.3 eV, the lowest energy that is looked at, so no onset is given. A clear window, in which it stays under 1 just above the plasmon, is looked for only where the plasmon lies under 5 eV.", "At 633 nm, depending on the polarisation, it reflects 74% along a, 75% along b and 80% along c, a contrast of 5 points by the unrounded values.", "The absorption of a small sphere of it in water has no strong, clear peak between 0.5 and 5 eV, but rises to 119 μm² per μm³ by 5 eV. The sphere's plasmon needs ε₁ near −3.5 and a small ε₂."]}, "run_times": {"this_property": ["r²SCAN single point with independent-particle optics (5 atoms, 540 k-points, 270-point k-mesh for the optics, 75 bands, k·p interpolation between the k-points): 66 s on 4 vCPUs (AMD EPYC)."]}}